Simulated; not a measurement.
{"formula": "ZrMnCuSi2", "space_group": "I-4m2", "property": "Bader charges", "method": {"name": "r²SCAN, with Bader's analysis of the density", "program": "our DFT code", "known_error": "In our tests on over 100 crystals, our DFT code's and VASP's mean charges of an element differed by 0.01 e in the median, and by about 0.3 e at most, in perchlorates, where our DFT code's match a calculation with all the electrons."}, "notes": ["A Bader charge is not an oxidation state: in a salt it's usually smaller, and in an alloy it also counts how the atoms share the space.", "Our own script averages the atoms' charges, and gives any maximum of the density on a bond between two like atoms of a non-metal or metalloid to those atoms.", "Electrons between the atoms, as in an electride, count as an atom's unless the density has a maximum there.", "The remaining notes are on the crystal's structure and ground state.", "r²SCAN can give a metal moments that are too large, or that the real one lacks, and can choose the wrong order."], "caution": "The crystal's structure or ground state is in some doubt; see the notes after the results.", "values": {"mean_charges_e": {"Zr": 1.57, "Mn": 0.26, "Cu": -0.3, "Si": -0.77}, "mean_basin_volumes_Å3": {"Zr": 14.4, "Mn": 12.2, "Cu": 12.9, "Si": 16.8}}, "structure": {"cell": {"a": 3.742, "c": 10.454}, "sites": [["Zr", "2a", 0, 0, 0], ["Mn", "2c", 0, 0.5, 0.25], ["Cu", "2d", 0, 0.5, 0.75], ["Si", "4e", 0, 0, 0.3898]], "relaxed_in": "r²SCAN", "starting_structure": "a calculated one from the Open Quantum Materials Database"}, "ground_state": {"method": "r²SCAN", "program": "our DFT code", "energy_above_hull_meV_per_atom": 52, "magnetic_order": "antiferromagnetic"}, "notes_on_the_results": {"notes": ["The remaining notes are on the crystal's structure and ground state.", "In its magnetic order, a distortion strains the crystal by up to 0.6% and shifts atoms by up to 0.02 Å, which is averaged out in the structure that is given."]}, "run_times": {"this_property": ["Our DFT code, r²SCAN single point with Bader charges (10 atoms, 588 k-points, spin-polarised): 77 s on 16 vCPUs (Intel Xeon)."]}}